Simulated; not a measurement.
{"formula": "K2PaNpSe4", "space_group": "P2/m", "property": "Mössbauer parameters", "of": {"nucleus": "237Np"}, "method": {"name": "r²SCAN+rVV10", "program": "dft", "known_error": "In our tests its isomer shifts missed 6 measured ones by 6 mm/s on average, of a range of 92."}, "notes": ["The parameters are for atoms at rest. They are calculated with harder PAW data than usual. Velocities are for the γ ray of 59.54 keV.", "The isomer shift is against NpAl₂, from the density at the nucleus by a straight line that is fitted to the measured shifts of 6 sites. So few sites, of which only one is in a metal, make the known error itself unsure. The one of Np(VI) was missed by 16 mm/s when it was left out of the fit. We haven't compared this nucleus's calculated couplings with measured ones.", "Spin–orbit coupling is left out, which can move the gradients at and beside Pa and Np. In our tests it moved some heavy elements' by next to nothing, and Bi's in Bi₂Se₃ by over half.", "The remaining notes are on the crystal's structure and ground state.", "Few compounds of Pa have been made, so a missing competing phase is likelier than usual.", "A partly filled 5f shell has several states in r²SCAN, and a calculation can end in one that is up to 0.1 eV per atom above the lowest, with another gap and another ranking of the magnetic orders.", "The ground state's moments on protactinium and neptunium are the spins alone, without the orbital moments that spin–orbit coupling brings. The real moments on protactinium and neptunium, and their order, may be quite different, or they may vanish.", "r²SCAN puts the filled 5f levels of protactinium and neptunium too high and the empty ones too low, which can close a gap, and then makes its magnetic order unreliable.", "r²SCAN+rVV10 can give a metal moments that are too large, or that the real one lacks, and can choose the wrong order."], "caution": "Some of these results are doubtful; see the notes after them.", "values": {"sites": {"Np": {"isomer_shift_mm_per_s": 22, "quadrupole_coupling_mm_per_s": null}}}, "structure": {"cell": {"a": 7.361, "b": 4.19, "c": 8.021, "beta": 107.27}, "sites": [["K", "1a", 0, 0, 0], ["K", "1e", 0.5, 0.5, 0], ["Pa", "1f", 0, 0.5, 0.5], ["Np", "1g", 0.5, 0, 0.5], ["Se", "2m", 0.2362, 0, 0.7149], ["Se", "2n", 0.2561, 0.5, 0.285]], "relaxed_in": "r²SCAN+rVV10", "starting_structure": "a calculated one from the Alexandria database"}, "ground_state": {"method": "r²SCAN+rVV10", "program": "dft", "energy_above_hull_meV_per_atom": 19, "magnetic_order": "ferromagnetic"}, "notes_on_the_results": {"notes": ["At Np the quadrupole coupling comes out as 15.26 mm/s in size. That isn't given as a value, since a coarser mesh of k-points changes it by 5.31 mm/s.", "No quadrupole coupling is given as a value, since the f shell may be partly filled, and this calculation can't be relied on for which of its orbitals are filled.", "No hyperfine field is given, since at Np it usually comes mostly from the 5f electrons' orbital moment, which needs spin–orbit coupling.", "The remaining notes are on the crystal's structure and ground state.", "Spin–orbit coupling takes the ground state's density of states at the Fermi level from 0.32 to 0.45 per eV per atom."]}, "run_times": {"this_property": ["r²SCAN+rVV10 single point with electric field gradients, 2 runs (8 atoms, spin-polarised, 800 eV cutoff): 13 min (840 k-points) and 90 min (1,680 k-points) on 16 vCPUs (Intel Xeon)."]}}